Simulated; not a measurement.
{"formula": "Pt4B", "space_group": "Ccce", "property": "relaxed structure and formation energy", "method": {"name": "r²SCAN", "program": "our DFT code", "known_error": "On alloys and other crystals with few anions or none in our tests, it missed measured formation enthalpies by 0.05 eV per atom and volumes by 1.5% on average. Its competing phases and elements may have used any of our builds. Put on one zero, their energies agreed within 0.13 meV per atom in nine of ten, but about one magnetic run in fifty ended in another state."}, "notes": ["A learned potential took the relaxation's first steps, and DFT finished it. No distortion of lower symmetry was looked for, except any that an order of spins or orbitals brings, so the crystal may be unstable against one.", "The values with spin–orbit coupling rest on a further run, with no atom moved. All the others leave it out. In our tests on six compounds, our DFT code and VASP differed by 0.01 eV per atom on average in the coupling's effect on the formation energy.", "The hull is built from a list of measured and predicted phases of these elements, in the same method. Most of those were relaxed by a learned potential and then loosely by DFT, which in a few left the potential's cell as it was.", "In our tests the cohesive energies of 22 transition metals missed by 0.4 eV per atom on average, and a compound carries its elements' errors in proportion.", "The states at the Fermi level are averaged over about 0.1 eV.", "The formation energy is relative to fcc Pt and α-rhombohedral B."], "structure": {"origin_choice": 2, "cell": {"a": 5.532, "b": 10.147, "c": 5.092}, "sites": [["Pt", "16i", 0.1285, 0.1193, 0.514], ["B", "4a", 0, 0.25, 0.25]], "relaxed_in": "r²SCAN", "before_relaxation": {"source": "a calculated one from the Alexandria database", "space_group": "Ccce", "origin_choice": 2, "cell": {"a": 5.557, "b": 10.105, "c": 5.205}, "sites": [["Pt", "16i", 0.1308, 0.1204, 0.5173], ["B", "4a", 0, 0.25, 0.25]]}}, "values": {"formation_energy_eV_per_atom": -0.109, "energy_above_hull_meV_per_atom": 82, "cohesive_energy_eV_per_atom": 5.89, "band_gap_eV": 0.0, "states_at_fermi_level_per_eV_per_atom": 0.41, "unenhanced_sommerfeld_coefficient_mJ_per_K2_per_mol_of_atoms": 0.96, "density_g_per_cm3": 18.38, "volume_Å3_per_atom": 14.29, "magnetic_order": "none", "formation_energy_with_spin_orbit_eV_per_atom": -0.076, "band_gap_with_spin_orbit_eV": 0.0, "states_at_fermi_level_with_spin_orbit_per_eV_per_atom": 0.43, "dimensions_of_bonding": 3, "is_polar": false, "nearest_neighbours_Å": {"Pt–B": 2.02}, "neighbours": {"Pt": "1 B at 2.02 Å and 10 Pt at 2.77 to 3.04 Å", "B": "4 Pt at 2.02 Å"}, "lowest_mixture_of_other_formulas": [{"formula": "Pt3B", "space_group": "P222_1", "share_of_atoms": 0.8, "formation_energy_eV_per_atom": -0.238, "structure_is_by_analogy": true}, {"formula": "Pt", "share_of_atoms": 0.2}], "energy_above_that_mixture_meV_per_atom": 82}, "notes_on_the_results": {"notes": ["Another structure of this formula, one from our own calculations in space group Pmma, lies 65 meV per atom below the crystal. That structure has a formation energy of −0.174 eV per atom and 14.5 Å³ per atom, and is listed with 10 atoms in its primitive cell. On its own mesh of k-points, that structure's gap is zero in r²SCAN.", "No lower state came from starting with parallel spins."]}, "run_times": {"relaxation_and_ground_state": ["The learned potential PET-MAD, first guess at the structure, which DFT may not use (10 atoms): 12 s on 4 vCPUs (AMD EPYC).", "Our DFT code, r²SCAN single point, 5 runs (10 atoms): from 14 s (240 k-points, light settings) to 32 s (640 k-points) on 4 vCPUs (Intel Xeon), summing to 2.0 min.", "Our DFT code, r²SCAN relaxation, 2 runs (10 atoms, 6 steps): 7 s (256 k-points) and 8 s (640 k-points) on 16 vCPUs (AMD EPYC).", "Our DFT code, r²SCAN single point with band energies (10 atoms, 336 k-points, bands at 274 k-points): 30 s on 16 vCPUs (Intel Xeon).", "Our DFT code, r²SCAN single point with density of states (10 atoms, 162 k-points, 1,296-point k-mesh for the density of states): 7 s on 16 vCPUs (AMD EPYC).", "Our DFT code, r²SCAN+SOC single point with density of states (10 atoms, 162 k-points, 1,296-point k-mesh for the density of states): 20 s on 16 vCPUs (AMD EPYC).", "Together these used 28 vCPU-minutes."]}}